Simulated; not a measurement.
{"formula": "GdAl3(BO3)4", "space_group": "C2", "property": "electric field gradients and quadrupole couplings", "method": {"name": "r²SCAN", "program": "dft", "known_error": "In our tests on 74 crystals, none a known magnet or with a U, 83 quadrupole couplings lay typically 10% from the measured ones, but small ones can be far off, and in four salts with nearly degenerate d orbitals Fe's Mössbauer splittings were mostly 1.6 to 3 times too large."}, "notes": ["The gradients are for atoms at rest. Vzz is the tensor's principal value of largest size. A coupling is the size of eQVzz/h, for the isotope's tabulated quadrupole moment Q (Stone, IAEA, INDC(NDS)-0833, 2021). A site's number counts its element's sites in the structure's order.", "Spin–orbit coupling is left out, which can move the gradients at and beside Gd. In our tests it moved some heavy elements' by next to nothing, and Bi's in Bi₂Se₃ by over half.", "The gradient at Gd1 and Gd2 is less sure than the known error says: in our tests on three metals, Gd's was 0.4 to 1.6 times the measured one.", "The gradients are those of the magnetic state, whose order, uneven filling of the orbitals or slight distortion can give a site a gradient or an asymmetry that the structure's symmetry forbids. Where it makes a site's atoms differ, the largest is given. An NQR line leaves out the hyperfine field of that order, which would split it.", "The remaining notes are on the crystal's structure and ground state.", "The gap in r²SCAN is typically 20 to 30% too narrow, by our tests.", "r²SCAN can choose the wrong magnetic order, or give one to a crystal that really has none."], "caution": "Some of these results are doubtful; see the notes after them.", "structure": {"cell": {"a": 7.22, "b": 9.321, "c": 16.18, "beta": 90.5}, "sites": [["Gd", "2a", 0, -0.0028, 0], ["Gd", "4c", 0.1702, 0.9265, 0.668], ["Al", "2a", 0, 0.5504, 0], ["Al", "4c", 0.0376, 0.2111, 0.8143], ["Al", "4c", 0.1299, 0.7127, 0.8523], ["Al", "4c", 0.1673, 0.3723, 0.6656], ["Al", "4c", 0.2034, 0.705, 0.4813], ["B", "2b", 0, 0.4279, 0.5], ["B", "2b", 0, 0.9845, 0.5], ["B", "4c", 0.035, 0.6488, 0.3145], ["B", "4c", 0.1301, 0.1486, 0.3524], ["B", "4c", 0.1666, 0.4904, 0.1634], ["B", "4c", 0.1658, 0.9331, 0.1699], ["B", "4c", 0.2026, 0.2746, 0.9814], ["O", "2b", 0, 0.5762, 0.5], ["O", "2b", 0, 0.8363, 0.5], ["O", "4c", 0.008, 0.2252, 0.3031], ["O", "4c", 0.0231, 0.5041, 0.3255], ["O", "4c", 0.0316, 0.8654, 0.1234], ["O", "4c", 0.0379, 0.5654, 0.1177], ["O", "4c", 0.0686, 0.7246, 0.7411], ["O", "4c", 0.0983, 0.2002, 0.9255], ["O", "4c", 0.1248, 0.3535, 0.5492], ["O", "4c", 0.1396, 0.0035, 0.3414], ["O", "4c", 0.1387, 0.053, 0.5423], ["O", "4c", 0.1592, 0.7236, 0.3635], ["O", "4c", 0.1645, 0.3422, 0.1678], ["O", "4c", 0.1683, 0.0815, 0.1659], ["O", "4c", 0.1748, 0.6976, 0.9699], ["O", "4c", 0.192, 0.4192, 0.9936], ["O", "4c", 0.1989, 0.0586, 0.7906], ["O", "4c", 0.2064, 0.3577, 0.784], ["O", "4c", 0.2342, 0.2243, 0.4079]], "relaxed_in": "r²SCAN", "starting_structure": "a measured one from the Crystallography Open Database"}, "values": {"sites": {"Gd1": {"Vzz_1e21_V_per_m2": -8.83, "asymmetry": 0.07, "isotope": "155Gd", "quadrupole_coupling_size_MHz": 271, "highest_NQR_line_MHz": 136}, "Gd2": {"Vzz_1e21_V_per_m2": -9.23, "asymmetry": 0.26, "isotope": "155Gd", "quadrupole_coupling_size_MHz": 283, "highest_NQR_line_MHz": 143}, "Al1": {"Vzz_1e21_V_per_m2": 0.59, "asymmetry": 0.56, "Vzz_axis": "at 78° to its shortest bond (to O)", "isotope": "27Al", "quadrupole_coupling_size_MHz": 2.11, "highest_NQR_line_MHz": 0.599}, "Al2": {"Vzz_1e21_V_per_m2": 0.55, "asymmetry": 0.33, "Vzz_axis": "at 76° to its shortest bond (to O)", "isotope": "27Al", "quadrupole_coupling_size_MHz": 1.96, "highest_NQR_line_MHz": 0.577}, "Al3": {"Vzz_1e21_V_per_m2": 0.56, "asymmetry": 0.32, "Vzz_axis": "at 74° to its shortest bond (to O)", "isotope": "27Al", "quadrupole_coupling_size_MHz": 2.0, "highest_NQR_line_MHz": 0.587}, "Al4": {"Vzz_1e21_V_per_m2": 0.45, "asymmetry": 0.85, "Vzz_axis": "at 73° to its shortest bond (to O)", "isotope": "27Al", "quadrupole_coupling_size_MHz": 1.6, "highest_NQR_line_MHz": 0.434}, "Al5": {"Vzz_1e21_V_per_m2": -0.33, "asymmetry": 0.96, "Vzz_axis": "at 41° to its shortest bond (to O)", "isotope": "27Al", "quadrupole_coupling_size_MHz": 1.17, "highest_NQR_line_MHz": 0.311}, "B1": {"Vzz_1e21_V_per_m2": 2.98, "asymmetry": 0.01, "isotope": "11B", "quadrupole_coupling_size_MHz": 2.92, "highest_NQR_line_MHz": 1.46}, "B2": {"Vzz_1e21_V_per_m2": 2.82, "asymmetry": 0.08, "isotope": "11B", "quadrupole_coupling_size_MHz": 2.77, "highest_NQR_line_MHz": 1.38}, "B3": {"Vzz_1e21_V_per_m2": 2.81, "asymmetry": 0.08, "isotope": "11B", "quadrupole_coupling_size_MHz": 2.76, "highest_NQR_line_MHz": 1.38}, "B4": {"Vzz_1e21_V_per_m2": 2.81, "asymmetry": 0.09, "isotope": "11B", "quadrupole_coupling_size_MHz": 2.76, "highest_NQR_line_MHz": 1.38}, "B5": {"Vzz_1e21_V_per_m2": 2.91, "asymmetry": 0.04, "isotope": "11B", "quadrupole_coupling_size_MHz": 2.86, "highest_NQR_line_MHz": 1.43}, "B6": {"Vzz_1e21_V_per_m2": 2.91, "asymmetry": 0.04, "isotope": "11B", "quadrupole_coupling_size_MHz": 2.86, "highest_NQR_line_MHz": 1.43}, "B7": {"Vzz_1e21_V_per_m2": 2.81, "asymmetry": 0.09, "isotope": "11B", "quadrupole_coupling_size_MHz": 2.76, "highest_NQR_line_MHz": 1.38}, "O1": {"Vzz_1e21_V_per_m2": -8.55, "asymmetry": 0.64, "isotope": "17O", "quadrupole_coupling_size_MHz": 5.3, "highest_NQR_line_MHz": 1.49}, "O2": {"Vzz_1e21_V_per_m2": -6.24, "asymmetry": 0.89, "isotope": "17O", "quadrupole_coupling_size_MHz": 3.86, "highest_NQR_line_MHz": 1.04}, "O3": {"Vzz_1e21_V_per_m2": -6.21, "asymmetry": 0.89, "isotope": "17O", "quadrupole_coupling_size_MHz": 3.85, "highest_NQR_line_MHz": 1.04}, "O4": {"Vzz_1e21_V_per_m2": -6.44, "asymmetry": 0.96, "isotope": "17O", "quadrupole_coupling_size_MHz": 3.99, "highest_NQR_line_MHz": 1.06}, "O5": {"Vzz_1e21_V_per_m2": -6.23, "asymmetry": 1.0, "isotope": "17O", "quadrupole_coupling_size_MHz": 3.85, "highest_NQR_line_MHz": 1.02}, "O6": {"Vzz_1e21_V_per_m2": -8.64, "asymmetry": 0.58, "isotope": "17O", "quadrupole_coupling_size_MHz": 5.35, "highest_NQR_line_MHz": 1.52}, "O7": {"Vzz_1e21_V_per_m2": -6.64, "asymmetry": 0.9, "isotope": "17O", "quadrupole_coupling_size_MHz": 4.11, "highest_NQR_line_MHz": 1.1}, "O8": {"Vzz_1e21_V_per_m2": -6.64, "asymmetry": 0.9, "isotope": "17O", "quadrupole_coupling_size_MHz": 4.11, "highest_NQR_line_MHz": 1.11}, "O9": {"Vzz_1e21_V_per_m2": -8.38, "asymmetry": 0.66, "isotope": "17O", "quadrupole_coupling_size_MHz": 5.19, "highest_NQR_line_MHz": 1.45}, "O10": {"Vzz_1e21_V_per_m2": 6.23, "asymmetry": 1.0, "isotope": "17O", "quadrupole_coupling_size_MHz": 3.85, "highest_NQR_line_MHz": 1.02}, "O11": {"Vzz_1e21_V_per_m2": -6.41, "asymmetry": 0.94, "isotope": "17O", "quadrupole_coupling_size_MHz": 3.97, "highest_NQR_line_MHz": 1.06}, "O12": {"Vzz_1e21_V_per_m2": -6.11, "asymmetry": 0.9, "isotope": "17O", "quadrupole_coupling_size_MHz": 3.78, "highest_NQR_line_MHz": 1.02}, "O13": {"Vzz_1e21_V_per_m2": -7.16, "asymmetry": 0.77, "isotope": "17O", "quadrupole_coupling_size_MHz": 4.43, "highest_NQR_line_MHz": 1.22}, "O14": {"Vzz_1e21_V_per_m2": -7.25, "asymmetry": 0.76, "isotope": "17O", "quadrupole_coupling_size_MHz": 4.49, "highest_NQR_line_MHz": 1.24}, "O15": {"Vzz_1e21_V_per_m2": -6.25, "asymmetry": 0.87, "isotope": "17O", "quadrupole_coupling_size_MHz": 3.87, "highest_NQR_line_MHz": 1.04}, "O16": {"Vzz_1e21_V_per_m2": 6.25, "asymmetry": 0.99, "isotope": "17O", "quadrupole_coupling_size_MHz": 3.87, "highest_NQR_line_MHz": 1.03}, "O17": {"Vzz_1e21_V_per_m2": -6.24, "asymmetry": 1.0, "isotope": "17O", "quadrupole_coupling_size_MHz": 3.86, "highest_NQR_line_MHz": 1.02}, "O18": {"Vzz_1e21_V_per_m2": -8.76, "asymmetry": 0.57, "isotope": "17O", "quadrupole_coupling_size_MHz": 5.43, "highest_NQR_line_MHz": 1.54}, "O19": {"Vzz_1e21_V_per_m2": -6.47, "asymmetry": 0.93, "isotope": "17O", "quadrupole_coupling_size_MHz": 4.0, "highest_NQR_line_MHz": 1.07}}}, "ground_state": {"method": "r²SCAN", "program": "dft", "energy_above_hull_meV_per_atom": 0, "magnetic_order": "ferromagnetic", "kind_of_order_is_decided_in_this_method": false}, "notes_on_the_results": {"notes": ["By Löwdin's projections, Al1's p orbital along the axis of Vzz holds 0.39 electrons, and the two across it 0.41 each on average; Al2's p orbital along the axis of Vzz holds 0.39 electrons, and the two across it 0.41 each on average; Al3's p orbital along the axis of Vzz holds 0.38 electrons, and the two across it 0.41 each on average. These counts move charge from anions to cations, so they compare only between sites with like neighbours, and to about 0.03 electron. In our tests an imbalance of under 0.2 electron followed the gradient poorly.", "Where the asymmetry is near 1, Vzz's sign and axis say little.", "The remaining notes are on the crystal's structure and ground state.", "The magnetic order is undecided, since the lowest states are too close to rank with confidence."]}, "run_times": {"this_property": ["r²SCAN single point with electric field gradients (60 atoms, 100 k-points, spin-polarised): 3.4 min on 16 vCPUs (AMD EPYC).", "r²SCAN single point (60 atoms, 100 k-points, spin-polarised): 4.3 min on 16 vCPUs (AMD EPYC).", "Together these used 2.1 vCPU-hours."]}}